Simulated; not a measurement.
{"formula": "NaCd2MoF8", "space_group": "Cmmm", "property": "orbital make-up of the electronic states", "method": {"name": "r²SCAN+U (U = 2.7 eV on Mo), with Löwdin's projections of the states", "program": "our DFT code", "known_error": "In our tests on eleven compounds of Cr to Ni, VASP's U, which acts on other orbitals than our DFT code's, gave the d states 1 to 9 points more of the valence edge, in one made the lowest empty state another band's, and moved the d states' centre up by up to 0.4 eV and the anion's p down by up to 0.6 in the five where those were compared, while another choice of orbitals often changes a share by 10 to 60% of itself."}, "notes": ["Our DFT code projects the states on free atoms' orbitals, made orthogonal by Löwdin's method, and our own script averages over energy, so counts and shares are approximate.", "A shell's centre is the mean energy of the middle 80% of its filled states, over all its element's atoms, and its marks are the means around their 10% and 90% points. Its count includes its share of the bonds, so a formally empty shell has one too.", "What a shell has below the lowest energy that is counted, as in the 2s bands of N, O and F, is left out, so its count can be short.", "In our tests against measurement (in arXiv:1505.05245 and arXiv:2007.11150), r²SCAN put the d states of Zn and Cd 1.6 to 3.2 eV too high.", "Energies are from the valence-band top, and states are counted down to −12 eV, or −17 for Cd 4d. A shell may have gaps between its marks, so its centre is a mean and needn't be a level. Weight in a distant band can pull a mark far out, and the centre too.", "The U lowers the filled states of the shell that it acts on and raises the empty ones, so these figures depend on its size.", "The shares of the highest filled and the lowest empty state are means over any states that are degenerate with them. Those within 0.3 eV can differ, since a flatter band nearby can outweigh that state.", "The remaining notes are on the crystal's structure and ground state.", "The gap in r²SCAN+U may be too narrow, but a U on Mo or W can also open a gap in a crystal that is really a metal.", "r²SCAN+U can choose the wrong magnetic order, or give one to a crystal that really has none."], "caution": "Some of these results are doubtful; see the notes after them.", "values": {"filled_shells": {"Cd 4d": {"electrons_per_atom": 9.9, "centre_eV": -6.74, "lower_mark_eV": -7.4, "upper_mark_eV": -4.1}, "Mo 4d": {"electrons_per_atom": 3.8, "centre_eV": -2.24, "lower_mark_eV": -5.8, "upper_mark_eV": -0.1}, "F 2p": {"electrons_per_atom": 5.7, "centre_eV": -3.93, "lower_mark_eV": -6.0, "upper_mark_eV": -2.5}}, "shares_within_0.3_eV_of_the_valence_band_top_percent": {"Mo 4d": 68, "F 2p": 29, "the rest": 3}, "shares_within_0.3_eV_of_the_conduction_band_bottom_percent": {"F 2p": 6, "Mo 4d": 1, "the rest": 93}, "shares_of_the_highest_filled_state_percent": {"Mo 4d": 66, "F 2p": 32, "Cd 4d": 1, "the rest": 1}, "shares_of_the_lowest_empty_state_percent": {"F 2p": 4, "Mo 4d": 1, "the rest": 95}, "other_spins_edge_below_the_valence_band_top_eV": 2.15, "other_spins_edge_above_the_conduction_band_bottom_eV": 0.14, "top_and_bottom_have_opposite_spins": false}, "structure": {"cell": {"a": 7.086, "b": 7.143, "c": 6.967}, "sites": [["Na", "2a", 0, 0, 0], ["Cd", "4l", 0, 0.5, 0.2439], ["Mo", "2d", 0, 0, 0.5], ["F", "4g", 0.3062, 0, 0], ["F", "4h", 0.2954, 0, 0.5], ["F", "8n", 0, 0.1903, 0.2776]], "relaxed_in": "r²SCAN+U (U = 2.7 eV on Mo)", "starting_structure": "a calculated one from the Alexandria database"}, "ground_state": {"method": "r²SCAN+U", "program": "our DFT code", "energy_above_hull_meV_per_atom": 28, "magnetic_order": "ferromagnetic", "kind_of_order_is_decided_in_this_method": false}, "notes_on_the_results": {"notes": ["The rest of the states lies in shells that aren't named, such as most elements' outer s, or in no orbital, as between the atoms. At the conduction-band bottom it is so large that the named shells are a poor description. Most metals' empty p shells aren't projected on, so their neighbours' counts and shares take in part of that weight.", "The remaining notes are on the crystal's structure and ground state.", "The crystal's relaxation began in space group P2/m with 12 atoms in the primitive cell, and ended within 0.03 Å of the higher symmetry of space group Cmmm.", "The magnetic order is undecided, since the lowest states are too close to rank with confidence.", "The gap depends on the order: in r²SCAN+U and on the same k-points, another state, with opposed spins and no net moment, has a gap that is 0.07 eV wider."]}, "run_times": {"this_property": ["Our DFT code, r²SCAN+U single point with density of states (12 atoms, 100 k-points, 968-point k-mesh for the density of states, spin-polarised): 63 s on 16 vCPUs (Intel Xeon)."]}}